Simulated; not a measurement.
{"formula": "Ba3Sn11", "space_group": "Immm", "property": "Mössbauer parameters", "of": {"nucleus": "119Sn"}, "method": {"name": "r²SCAN", "program": "dft", "known_error": "In our tests its isomer shifts missed 27 measured ones by 0.12 mm/s on average, and its splittings were typically a quarter off, and too large for tin(II)."}, "notes": ["The parameters are for atoms at rest. Velocities are for the γ ray of 23.87 keV. The splitting has the sign of eQVzz, for the excited level's tabulated quadrupole moment Q of −132 mb (Stone, IAEA, INDC(NDS)-0833, 2021). A site's number counts its element's sites in the structure's order.", "The isomer shift is against CaSnO₃ or SnO₂, from the density at the nucleus by a straight line that is fitted to the measured shifts of 27 sites. How well it ranks similar crystals hasn't been tested.", "Spin–orbit coupling is left out, which can move the gradients at and beside Sn. In our tests it moved some heavy elements' by next to nothing, and Bi's in Bi₂Se₃ by over half.", "The remaining notes are on the crystal's structure and ground state.", "r²SCAN puts grey tin, the reference for Sn, about 0.1 eV per atom too far below white tin, the metal (against the real difference in Mehl et al., arXiv:2010.07168). So a metal's formation energy can be about 0.1 eV too high for each Sn atom, as our fit to measured intermetallics also finds, with a wide scatter. That changes its energy above the hull only where elemental Sn is a competing phase."], "values": {"sites": {"Sn1": {"isomer_shift_mm_per_s": 2.93, "quadrupole_splitting_mm_per_s": -1.14, "Vzz_1e21_V_per_m2": 13.7, "asymmetry": 0.14, "Vzz_axis": "along b"}, "Sn2": {"isomer_shift_mm_per_s": 2.73, "quadrupole_splitting_mm_per_s": -1.05, "Vzz_1e21_V_per_m2": 12.1, "asymmetry": 0.52, "Vzz_axis": "along a"}, "Sn3": {"isomer_shift_mm_per_s": 2.6, "quadrupole_splitting_mm_per_s": 0.79, "Vzz_1e21_V_per_m2": -9.56, "asymmetry": 0.02, "Vzz_axis": "at 61° to its shortest bond (to Sn)"}, "Sn4": {"isomer_shift_mm_per_s": 2.51, "quadrupole_splitting_mm_per_s": -0.32, "Vzz_1e21_V_per_m2": 3.74, "asymmetry": 0.48, "Vzz_axis": "at 31° to its shortest bond (to Sn)"}}, "mean_isomer_shift_mm_per_s": 2.62}, "structure": {"cell": {"a": 5.291, "b": 11.29, "c": 15.062}, "sites": [["Ba", "2a", 0, 0, 0], ["Ba", "4i", 0, 0, 0.3098], ["Sn", "2d", 0.5, 0, 0.5], ["Sn", "4h", 0, 0.2029, 0.5], ["Sn", "8l", 0, 0.275, 0.1417], ["Sn", "8l", 0, 0.3605, 0.3394]], "relaxed_in": "r²SCAN", "starting_structure": "a calculated one from the Alexandria database"}, "ground_state": {"method": "r²SCAN", "program": "dft", "energy_above_hull_meV_per_atom": 113, "magnetic_order": "none"}, "notes_on_the_results": {"notes": ["By Löwdin's projections, Sn1's valence shell holds 1.68 s and 2.28 p electrons, of which the p orbital along the axis of Vzz holds 0.64 electrons, and the two across it 0.82 each on average; Sn2's valence shell holds 1.60 s and 2.42 p electrons, of which the p orbital along the axis of Vzz holds 0.72 electrons, and the two across it 0.85 each on average; Sn3's valence shell holds 1.56 s and 2.51 p electrons, of which the p orbital along the axis of Vzz holds 0.93 electrons, and the two across it 0.79 each on average. These counts move charge from anions to cations, so they compare only between sites with like neighbours, and to about 0.03 electron. In our tests an imbalance of under 0.2 electron followed the gradient poorly. In a few test crystals an s electron was worth about +3.6 mm/s of shift, and a p electron −0.4."]}, "run_times": {"this_property": ["r²SCAN single point with electric field gradients, 2 runs (14 atoms): 9 s (288 k-points) and 30 s (432 k-points) on 16 vCPUs.", "r²SCAN single point (14 atoms, 288 k-points): 33 s on 16 vCPUs (Intel Xeon).", "Together these used 19 vCPU-minutes."]}}